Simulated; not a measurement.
{"formula": "Cd2Mn3O8", "space_group": "C2/m", "property": "lattice thermal conductivity", "of": {"temperature_K": 600}, "method": {"name": "the phonons' Boltzmann equation with three-phonon, four-phonon and isotope scattering but none by spins, and wave-like tunnelling between branches, on forces from r²SCAN+U", "program": "The DFT code, phono3py 4.13 and FourPhonon 1.3, with our own scripts for the force constants", "known_error": "In our test of r²SCAN near 300 K on 44 crystals that are bonded in three dimensions, it lay typically 13% above single crystals' measured values and 50% above polycrystals', and one in ten was off by a factor of 2. None of those was a metal or a magnet, or held hydrogen."}, "notes": ["The conductivity is a mean over directions, for the perfect lattice as it is at 0 K, whether or not that survives to this temperature.", "The force constants were fitted to the forces in 108 randomly displaced supercells, with Born charges found by perturbation theory with PBEsol+U, on the crystal as relaxed in that, with a U of 3.9 eV on Mn.", "The forces are those of the ferromagnetic state that was calculated, at 0 K. Heat that the spins carry is left out, and so is their scattering of phonons. That scattering would lower the lattice's part, above all where the spins are disordered. In our test at 300 K, MnF₂, MnO and MnTe, and NiO and Fe₂O₃ with a U, came out at 0.7 to 1.4 times their measured conductivities, but Cr₂O₃ at 3.4 times.", "The strongest bonds set the cubic forces' share, which says little of a loosely held atom.", "The carriers' medians are weighted by the heat that each mode carries, and that of the free path needn't be the product of the other two. These medians follow whichever modes still carry the heat, so more scattering can raise them.", "Branches are counted from the lowest at each wavevector.", "The phonons' mesh has 630 wavevectors, and a listed mode's share of the heat is that of all its equivalent wavevectors together. The modes nearest Γ also stand for the longer waves that the mesh misses, so their shares, and those of the lowest frequencies, depend on the mesh.", "Tunnelling between branches is in the conductivity, and is left out of the shares of the heat and of the medians.", "An element's sites are numbered in the order in which the structure lists them.", "The heat capacity and the diffusivity too are the vibrations' alone.", "Wavevectors q are in the reciprocal axes of the conventional cell.", "The remaining notes are on the crystal's structure and ground state.", "In our tests on oxides, the gap in r²SCAN with a U missed measured ones by 0.5 eV on average, and was about as often too wide as too narrow.", "r²SCAN+U can choose the wrong magnetic order, or give one to a crystal that really has none."], "caution": "The crystal's structure or ground state is in some doubt; see the notes after the results.", "structure": {"cell": {"a": 10.789, "b": 5.817, "c": 4.944, "beta": 109.08}, "sites": [["Cd", "4i", 0.2789, 0, 0.8394], ["Mn", "2a", 0, 0, 0], ["Mn", "4h", 0, 0.2585, 0.5], ["O", "4i", 0.0973, 0, 0.4013], ["O", "4i", 0.3966, 0, 0.5483], ["O", "8j", 0.1027, 0.2225, 0.8891]], "relaxed_in": "r²SCAN+U (U = 1.7 eV on Mn)", "starting_structure": "a measured one from the Crystallography Open Database"}, "values": {"conductivity_W_per_m_K": 5.0, "conductivity_by_axis_W_per_m_K": {"a": 4.2, "b": 5.1, "c": 6.1}, "principal_conductivities_W_per_m_K": [3.8, 5.1, 6.1], "isotopically_pure_conductivity_W_per_m_K": 5.0, "conductivity_in_100_nm_grains_W_per_m_K": 3.7, "conductivity_by_axis_within_one_100_nm_grain_W_per_m_K": {"a": 2.9, "b": 3.8, "c": 4.5}, "frequency_below_which_heat_is_carried_in_100_nm_grains_cm-1": {"50%": 81, "90%": 357}, "percent_of_heat_by_the_lowest_three_branches_in_100_nm_grains": 66, "lattice_thermal_diffusivity_mm2_per_s": 1.5, "isochoric_heat_capacity_MJ_per_m3_K": 3.37, "heat_carriers": {"median_free_path_nm": 25, "median_speed_km_per_s": 3.2, "median_lifetime_ps": 7.6, "percent_of_heat_capacity_that_carries_half_the_heat": 0.63}, "frequency_below_which_heat_is_carried_cm-1": {"50%": 66, "90%": 272}, "percent_of_heat_by_frequency_cm-1": {"0 to 50": 30, "50 to 100": 43, "100 to 150": 6, "150 to 200": 6, "200 to 250": 4, "250 to 300": 3, "300 to 350": 1, "350 to 400": 2, "400 to 450": 1, "over 450": 4}, "percent_of_heat_by_branch": {"1": 20, "2": 30, "3": 25, "4": 1, "5": 1, "6": 0, "7 to 39": 23}, "modes_that_carry_the_most_heat": [{"branch": 3, "at": "q = (1/5, 0, 0)", "equivalent_wavevectors": 2, "frequency_cm-1": 41, "speed_km_per_s": 6.3, "lifetime_ps": 34, "percent_of_heat": 3.9}, {"branch": 3, "at": "q = (0, 1/7, 0)", "equivalent_wavevectors": 2, "frequency_cm-1": 54, "speed_km_per_s": 6.0, "lifetime_ps": 21, "percent_of_heat": 3.1}, {"branch": 2, "at": "q = (1/5, 0, −1/9)", "equivalent_wavevectors": 2, "frequency_cm-1": 29, "speed_km_per_s": 3.5, "lifetime_ps": 72, "percent_of_heat": 3.1}, {"branch": 3, "at": "q = (0, 0, 1/9)", "equivalent_wavevectors": 2, "frequency_cm-1": 52, "speed_km_per_s": 6.3, "lifetime_ps": 19, "percent_of_heat": 2.7}, {"branch": 2, "at": "q = (1/5, 1/7, 0)", "equivalent_wavevectors": 4, "frequency_cm-1": 37, "speed_km_per_s": 3.7, "lifetime_ps": 28, "percent_of_heat": 2.4}, {"branch": 3, "at": "q = (1/5, 1/7, 0)", "equivalent_wavevectors": 4, "frequency_cm-1": 62, "speed_km_per_s": 5.6, "lifetime_ps": 10, "percent_of_heat": 2.1}, {"branch": 3, "at": "q = (1/5, 1/7, −1/9)", "equivalent_wavevectors": 4, "frequency_cm-1": 74, "speed_km_per_s": 5.5, "lifetime_ps": 11, "percent_of_heat": 2.0}, {"branch": 3, "at": "q = (1/5, 0, −1/9)", "equivalent_wavevectors": 2, "frequency_cm-1": 56, "speed_km_per_s": 6.4, "lifetime_ps": 14, "percent_of_heat": 2.0}], "heat_capacity_weighted_anharmonic_linewidth_percent_of_frequency": 2.4, "cubic_forces_at_classical_thermal_displacements_percent_of_harmonic": 20, "four_phonon_percent_of_heat_carrying_phonons_scattering": 10, "tunnelling_percent_of_conductivity": 9}, "ground_state": {"method": "r²SCAN+U", "program": "dft", "energy_above_hull_meV_per_atom": 0, "magnetic_order": "ferromagnetic", "kind_of_order_is_decided_in_this_method": false}, "notes_on_the_results": {"notes": ["The direction of the lowest principal value lies 6° from the normal to b and c.", "The conductivity would be 10% higher without four-phonon scattering, and unchanged in the relaxation-time approximation.", "Our own correction for the longest sound waves, which phono3py's mesh samples poorly, gives 14% of the conductivity.", "The grains' walls are taken to scatter every phonon. The conductivity in grains includes 0.46 W/(m K) of tunnelling, which was calculated again with the walls' scattering added to the modes' widths. The values by axis within one grain include tunnelling.", "Tunnelling isn't calculated again for the mean values without four-phonon scattering and with one isotope of each element, but is held at 0.46 W/(m K).", "By the fitted force constants, the lowest optical mode at Γ is 130 cm⁻¹, moving the atoms mostly along c, with 99% of its kinetic energy on Cd; and the lowest mode of the waves that double the cell, at the zone-boundary point q = (1, 0, 0), is 63 cm⁻¹, moving the atoms mostly along b, with 52% of its kinetic energy on Mn (35% on Mn2 and 16% on Mn1), 34% on O (14% on O3 and 10% on O2) and 14% on Cd. A mode can be low because its atoms are heavy, so these shares needn't show which atom is held most loosely.", "A separate calculation of its harmonic spectrum, by frozen waves, found no imaginary mode at its own wavevectors.", "The remaining notes are on the crystal's structure and ground state.", "The magnetic order is undecided, since the lowest states are too close to rank with confidence.", "The gap depends on the order: in r²SCAN+U and on the same k-points, another state, with opposed spins and no net moment, has a gap that is 0.27 eV wider."]}, "run_times": {"this_property": ["Drawing of randomly displaced supercells: 2 s on 4 vCPUs (AMD EPYC).", "r²SCAN+U single point, 69 runs (spin-polarised): from 16 s (52 atoms, 12 k-points) to 51 s (65 atoms, 16 k-points) on 16 vCPUs (AMD EPYC), summing to 31 min.", "r²SCAN+U single point, 37 runs (spin-polarised): from 34 s (39 atoms, 18 k-points) to 3.3 min (65 atoms, 12 k-points) on 4 vCPUs, summing to 49 min.", "r²SCAN+U single point, 6 runs (spin-polarised): from 4 s to 4 s (both of those: 65 atoms, 12 k-points) on one H100 GPU, summing to 23 s.", "PBEsol+U single point (13 atoms, 72 k-points, spin-polarised): 15 s on 4 vCPUs (Intel Xeon Platinum 8488C).", "PBEsol+U single point (13 atoms, 270 k-points, spin-polarised): 9 s on 16 vCPUs (AMD EPYC).", "PBEsol+U relaxation (13 atoms, 72 k-points, spin-polarised, 7 steps): 17 s on 4 vCPUs (AMD EPYC).", "PBEsol+U single point with band energies, 3 runs (13 atoms, 270 k-points, spin-polarised): from 25 s (bands at 38 k-points) to 34 s (bands at 37 k-points) on 4 vCPUs (Intel Xeon), summing to 91 s.", "PBEsol+U DFPT permittivity and Born charges with their ground state (13 atoms, 189 k-points, 320-point k-mesh for the field's response in a reduced basis, spin-polarised): 4.5 min on 16 vCPUs (AMD EPYC).", "phono3py and FourPhonon, phonon Boltzmann transport with three-phonon scattering and randomly sampled four-phonon processes, after a fit of force constants to given forces (13 atoms, 630 three-phonon q-points): 7.5 min on 16 vCPUs (AMD EPYC).", "Together these used 15 vCPU-hours and 23 s of an H100."]}}